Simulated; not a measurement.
{"formula": "La2Mn2O7", "space_group": "Fd-3m", "property": "magnetic ordering temperature, exchange couplings and magnons", "method": {"name": "r²SCAN+U (U = 1.7 eV on Mn) fit to collinear orders' energies, with a classical Monte Carlo", "program": "The DFT code and UppASD 6.0.2", "known_error": "On oxides and fluorides with a U it was mostly too low, and came within a quarter of the measured ordering temperature for 7 of 9 in our first test but only 1 of 11 in a second, where it gave 0.1 to 2 times the measured one, and it was far too high for a ferromagnetic iodide."}, "notes": ["The couplings are from the energies of collinear orders, with the relaxed crystal held. 10 runs were made, in cells of up to 44 atoms. The k-meshes have 25 to 64 points.", "The magnons are from linear spin-wave theory without anisotropy.", "The Curie–Weiss temperature is much rougher than an ordering temperature, and can have the wrong sign where couplings compete.", "A coupling's neighbours are the number of such pairs that an atom of its first site has, on average.", "With the same couplings, quantum spins S would have mean-field and Curie–Weiss temperatures (S + 1)/S times as large as these classical ones.", "With a U the couplings and magnons may still be too strong. Classical spins order too low, which can hide that in the temperature.", "The remaining notes are on the crystal's structure and ground state.", "In our tests on oxides, the gap in r²SCAN with a U missed measured ones by 0.5 eV on average, and was about as often too wide as too narrow.", "r²SCAN+U can choose the wrong magnetic order, or give one to a crystal that really has none."], "structure": {"origin_choice": 2, "cell": {"a": 10.285}, "sites": [["La", "16c", 0, 0, 0], ["Mn", "16d", 0.5, 0.5, 0.5], ["O", "8a", 0.125, 0.125, 0.125], ["O", "48f", 0.4286, 0.125, 0.125]], "relaxed_in": "r²SCAN+U (U = 1.7 eV on Mn)", "starting_structure": "a guess, made by putting other elements into another crystal's structure, and relaxing or resizing it with learned potentials"}, "values": {"curie_temperature_K": 83, "mean_field_temperature_K": 123, "curie_weiss_temperature_K": 123, "model_keeps_the_order": true, "magnon_bandwidth_meV": 29, "spin_wave_stiffness_meV_Å2": 53, "exchange_stiffness_pJ_per_m": 0.94, "mean_spins_with_what_they_induce_μB": {"Mn": 3.0}, "chief_couplings": [{"pair": "Mn–Mn", "distance_Å": 3.64, "neighbours": 6, "J_meV": 5.14}, {"pair": "Mn–Mn", "distance_Å": 6.3, "neighbours": 12, "J_meV": -0.09}, {"pair": "Mn–Mn", "distance_Å": 7.27, "neighbours": 6, "J_meV": 0.6}, {"pair": "Mn–Mn", "distance_Å": 7.27, "neighbours": 6, "J_meV": -0.24}]}, "measured": ["Measured on La2Mn2O7 (monoclinic): Curie temperature 167 K.", "Measured on La2Mn2O7 (monoclinic): Curie-Weiss temperature 159 K."], "ground_state": {"method": "r²SCAN+U", "program": "dft", "energy_above_hull_meV_per_atom": 80, "magnetic_order": "ferromagnetic"}, "notes_on_the_results": {"notes": ["They are fitted to E = −Σ J e·e over pairs of unit vectors, so a positive J favours parallel spins. There are 4 couplings, out to 7.3 Å, which take in those of longer bonds. The fit misses the energies by 0.05 meV per spin, where those energies span 22 meV per spin.", "All of one atom's couplings add up to: Mn +31.9 meV.", "In the model this order is stable against every small turn, so no spiral, canting or other order lies lower.", "The remaining notes are on the crystal's structure and ground state.", "Another structure of this formula, one from our own calculations in space group Cmc2_1, lies 63 meV per atom below the crystal.", "The gap depends on the magnetic order: on the k-points of the final runs in r²SCAN+U, an order with opposed spins at +7.8 meV per Mn has a gap about 0.3 eV wider than the given order's."]}, "run_times": {"this_property": ["r²SCAN+U single point, 3 runs (22 atoms, 4×4×4 k-mesh, spin-polarised): 16 to 27 s each on 4 vCPUs (AMD EPYC), summing to 63 s.", "r²SCAN+U single point, 7 runs (44 atoms, spin-polarised): from 13 s to 20 s (both of those: 25 k-points) on 16 vCPUs (AMD EPYC), summing to 1.9 min.", "UppASD, classical Heisenberg Monte Carlo temperature scan with the model's ground state and spin waves (4 spins and 60 couplings per cell, supercells of some thousands of spins): 20 s on 16 vCPUs (AMD EPYC).", "Together these used 40 vCPU-minutes."]}}